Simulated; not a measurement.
{"formula": "CsSr2Nb3O10", "space_group": "P4/mmm", "property": "Seebeck coefficient against doping and temperature", "of": {"carriers": "holes"}, "method": {"name": "Boltzmann equation at a constant relaxation time, on r²SCAN's bands with spin–orbit coupling", "program": "The DFT code and BoltzTraP2 26.3.1", "known_error": "In our only tests with gaps over 1 eV in r²SCAN, on three oxides and TiCoSb, whose gaps reach 2.2 eV, it fell short of all 14 measured coefficients, typically by a third. Our checks add no k-points between the lines that a note describes, so a value can occasionally be off by several times what they show, above all where many bands cross near an edge, as in a supercell."}, "notes": ["Each mass is that of one parabolic band with as many holes and the same conductivity or Seebeck coefficient.", "While one sign of carrier conducts, the coefficient depends on how the relaxation time changes with energy, and not on its length. The second set of values has scattering in proportion to the density of states, which in doped crystals missed measurements by more, nearly always falling short, and sometimes had the wrong sign.", "Doping only moves the Fermi level in the static crystal's bands, which is crude at 10²¹ per cm³. Phonon drag and polarons are left out, and whether the crystal can be so doped or so heated isn't calculated.", "The remaining notes are on the crystal's structure and ground state.", "The gap in r²SCAN is typically 20 to 30% too narrow, by our tests."], "caution": "Some of these results are doubtful; see the notes after them.", "values": {"net_doping_per_cm3": [1e+18, 1e+19, 1e+20, 1e+21], "seebeck_coefficient_microvolt_per_K": {"300 K": [742, 544, 347, 158], "600 K": [804, 606, 407, 208], "900 K": [832, 634, 435, 235]}, "seebeck_coefficient_with_scattering_by_density_of_states_microvolt_per_K": {"300 K": [718, 520, 326, 162], "600 K": [815, 617, 419, 225], "900 K": [836, 639, 440, 238]}, "seebeck_coefficient_by_axis_microvolt_per_K": {"a": {"300 K": [745, 546, 349, 159], "600 K": [805, 606, 408, 209], "900 K": [832, 633, 435, 234]}, "c": {"300 K": [643, 445, 249, 76], "600 K": [737, 539, 342, 166], "900 K": [888, 689, 494, 330]}}, "conductivity_over_relaxation_time_1e18_per_ohm_m_s": {"300 K": [0.0081, 0.081, 0.81, 8.2], "600 K": [0.0084, 0.084, 0.84, 8.5], "900 K": [0.0084, 0.084, 0.84, 8.5]}, "conductivity_over_relaxation_time_by_axis_1e18_per_ohm_m_s": {"a": {"300 K": [0.012, 0.12, 1.2, 12], "600 K": [0.012, 0.12, 1.2, 13], "900 K": [0.013, 0.13, 1.3, 13]}, "c": {"300 K": [0.00052, 0.0052, 0.048, 0.27], "600 K": [0.00026, 0.0026, 0.025, 0.19], "900 K": [0.00025, 0.0025, 0.025, 0.24]}}, "fermi_level_below_the_valence_band_top_eV": {"300 K": [-0.15, -0.1, -0.03, 0.04], "600 K": [-0.36, -0.24, -0.12, 0.01], "900 K": [-0.58, -0.4, -0.22, -0.03]}, "conductivity_mass_in_electron_masses": {"300 K": [3.5, 3.5, 3.5, 3.4], "600 K": [3.4, 3.4, 3.4, 3.3], "900 K": [3.3, 3.3, 3.3, 3.3]}, "seebeck_mass_in_electron_masses": {"300 K": [6.9, 6.9, 6.9, 6.6], "600 K": [5.5, 5.5, 5.5, 5.2], "900 K": [4.6, 4.6, 4.6, 4.3]}, "highest_power_factor_over_relaxation_time_1e10_W_per_m_K2_s": {"300 K": 20, "600 K": 37, "900 K": 47}, "doping_at_that_power_factor_per_cm3": {"300 K": 1e+21, "600 K": 1e+21, "900 K": 1e+21}, "seebeck_coefficient_at_that_power_factor_microvolt_per_K": {"300 K": 158, "600 K": 208, "900 K": 235}, "gap_of_these_bands_eV": 1.97}, "structure": {"cell": {"a": 3.944, "c": 15.415}, "sites": [["Cs", "1a", 0, 0, 0], ["Sr", "2g", 0, 0, 0.3562], ["Nb", "1d", 0.5, 0.5, 0.5], ["Nb", "2h", 0.5, 0.5, 0.2178], ["O", "2e", 0, 0.5, 0.5], ["O", "2h", 0.5, 0.5, 0.1036], ["O", "2h", 0.5, 0.5, 0.3736], ["O", "4i", 0, 0.5, 0.2443]], "relaxed_in": "r²SCAN", "starting_structure": "a calculated one from the Materials Project"}, "ground_state": {"method": "r²SCAN", "program": "dft", "energy_above_hull_meV_per_atom": 0, "magnetic_order": "none"}, "notes_on_the_results": {"notes": ["The bands have a gap of 1.97 eV, against a gap of 1.97 eV without spin–orbit coupling.", "The sums count the calculated bands' states within 1.2 eV of the band edges, with BoltzTraP2's limit on the Fermi function's argument (fd._FD_XMAX) set to 60. For the second set, our script finds the mean squared velocity at each energy in bins of 0.005 meV, on up to eight randomly shifted k-meshes.", "BoltzTraP2 interpolated the bands from 495 k-points that symmetry leaves distinct, and misses further points near the edges by about 1 meV. The crystal's lattice planes lie up to 15.4 Å apart, so each k-point near a band edge was put on a line of 16 across the zone, at right angles to those planes. As a check, the sums were repeated with lines of half as many, and with a Fourier series that is smoother from one line to the next, each time with other random shifts. That changes the given tables of Seebeck coefficients and conductivities by 2% or less, with a coefficient's size taken as at least 86 μV/K and at most 500.", "The values without an axis are for grains of all orientations side by side. It can conduct under 5% as well along c as it does at best, so the coefficient there is of little use.", "The highest power factor is sought among the dopings of 10¹⁷ to 10²¹ per cm³ that give the coefficient the carriers' own sign, and leave the Fermi level within 0.5 eV of the gap. At 300, 600 and 900 K it is still rising at one of those limits."]}, "run_times": {"this_property": ["r²SCAN+SOC single point with band energies, 3 runs (16 atoms, 32 k-points): from 15 s (bands at 30 k-points) to 42 s (bands at 118 k-points) on 16 vCPUs (AMD EPYC), summing to 75 s.", "r²SCAN+SOC single point with band energies, 2 runs (16 atoms, 32 k-points): 46 s (bands at 178 k-points) and 60 s (bands at 179 k-points) on 16 vCPUs (Intel Xeon).", "BoltzTraP2, band interpolation and Boltzmann transport, 3 runs (16 atoms, 13 bands): from 13 s (271 irreducible k-points) to 18 s (495 irreducible k-points) on 4 vCPUs (AMD EPYC), summing to 48 s.", "Together these used 51 vCPU-minutes."]}}